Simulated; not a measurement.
{"formula": "Hf3Ag2", "space_group": "I4/mmm", "property": "relaxed structure and formation energy", "method": {"name": "r²SCAN", "program": "dft", "known_error": "On alloys and other crystals with few anions or none in our tests, it missed measured formation enthalpies by 0.05 eV per atom and volumes by 1.5% on average. Its competing phases and elements may have used any of our builds. Put on one zero, their energies agreed within 0.13 meV per atom in nine of ten, but about one magnetic run in fifty ended in another state."}, "notes": ["A learned potential took the relaxation's first steps, and DFT finished it. No distortion of lower symmetry was looked for, except any that an order of spins or orbitals brings, so the crystal may be unstable against one.", "The values with spin–orbit coupling rest on a further run, with no atom moved. All the others leave it out.", "The hull is built from a list of measured and predicted phases of these elements, in the same method. Most of those were relaxed by a learned potential and then loosely by DFT, which in a few left the potential's cell as it was.", "In our tests the cohesive energies of 22 transition metals missed by 0.4 eV per atom on average, and a compound carries its elements' errors in proportion.", "The states at the Fermi level are averaged over about 0.1 eV.", "A label such as Hf1 counts that element's sites, in the structure's order.", "The formation energy is relative to hcp Hf and fcc Ag.", "Our list of phases has no other structure of this formula, so none was compared."], "values": {"formation_energy_eV_per_atom": -0.033, "energy_above_hull_meV_per_atom": 74, "cohesive_energy_eV_per_atom": 5.0, "band_gap_eV": 0.0, "states_at_fermi_level_per_eV_per_atom": 0.9, "unenhanced_sommerfeld_coefficient_mJ_per_K2_per_mol_of_atoms": 2.12, "density_g_per_cm3": 12.53, "volume_Å3_per_atom": 19.91, "magnetic_order": "none", "formation_energy_with_spin_orbit_eV_per_atom": -0.034, "band_gap_with_spin_orbit_eV": 0.0, "states_at_fermi_level_with_spin_orbit_per_eV_per_atom": 0.91, "dimensions_of_bonding": 3, "is_polar": false, "nearest_neighbours_Å": {"Ag–Ag": 2.84, "Hf–Ag": 2.9, "Hf–Hf": 3.08}, "neighbours": {"Hf1": "12 Hf (8 at 3.08 and 4 at 3.38 Å)", "Hf2": "5 Ag (4 at 2.90 and 1 at 3.18 Å) and 8 Hf (4 at 3.08 and 4 at 3.38 Å)", "Ag": "4 Ag at 2.84 Å and 5 Hf (4 at 2.90 and 1 at 3.18 Å)"}, "lowest_mixture_of_other_formulas": [{"formula": "Hf2Ag", "space_group": "I4/mmm", "share_of_atoms": 0.6, "formation_energy_eV_per_atom": -0.105, "structure_is_from": "the Materials Project"}, {"formula": "HfAg", "space_group": "P4/nmm", "share_of_atoms": 0.4, "formation_energy_eV_per_atom": -0.11, "structure_is_from": "the Materials Project"}], "energy_above_that_mixture_meV_per_atom": 74}, "structure": {"cell": {"a": 3.378, "c": 17.45}, "sites": [["Hf", "2a", 0, 0, 0], ["Hf", "4e", 0, 0, 0.3884], ["Ag", "4e", 0, 0, 0.2059]], "relaxed_in": "r²SCAN", "before_relaxation": {"source": "a guess, made by putting other elements into a known structure and scaling its cell", "space_group": "I4/mmm", "cell": {"a": 3.446, "c": 17.328}, "sites": [["Hf", "2a", 0, 0, 0], ["Hf", "4e", 0, 0, 0.3866], ["Ag", "4e", 0, 0, 0.2078]]}}, "notes_on_the_results": {"notes": ["No lower state came from starting with parallel or opposed spins."]}, "run_times": {"relaxation_and_ground_state": ["The learned potential PET-MAD, first guess at the structure, which DFT may not use (5 atoms): 13 s on 4 vCPUs (AMD EPYC).", "r²SCAN single point, 17 runs: from 6 s (5 atoms, 324 k-points, light settings) to 60 s (10 atoms, 200 k-points, spin-polarised, light settings) on 4 vCPUs, summing to 6.1 min.", "r²SCAN relaxation (5 atoms, 512 k-points, 6 steps): 20 s on 4 vCPUs (AMD EPYC).", "r²SCAN relaxation (5 atoms, 1,125 k-points, 5 steps): 10 s on 16 vCPUs (AMD EPYC).", "r²SCAN single point with band energies (5 atoms, 512 k-points, bands at 198 k-points): 23 s on 4 vCPUs (AMD EPYC).", "r²SCAN single point with density of states (5 atoms, 243 k-points, 1,944-point k-mesh for the density of states): 14 s on 4 vCPUs (AMD EPYC).", "r²SCAN+SOC single point with density of states (5 atoms, 243 k-points, 1,944-point k-mesh for the density of states): 18 s on 16 vCPUs (AMD EPYC).", "Together these used 37 vCPU-minutes."]}}